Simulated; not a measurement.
{"formula": "K2MnS2", "space_group": "Ibam", "property": "electronic permittivity and Born charges", "method": {"name": "HSE06 perturbation theory, with the ions held, on the structure from r²SCAN+rVV10, in its magnetic order", "program": "dft", "known_error": "In our tests of HSE06 on 15 magnetic insulators, beside four in which it gave no value or didn't finish, the electronic permittivity was typically 6% from the measured one, and no crystal's mean error was much over 10%, except in two compounds of Eu, whose values were 20 and 51% too high."}, "notes": ["The indices and the reflectance, at normal incidence, hold well below the gap and above the vibrations, and the polarisability is by Clausius and Mossotti's relation. A single permittivity is a mean over directions, and the single index and the reflectance follow from the mean electronic permittivity. The principal indices are listed lowest first, and the birefringence is their spread.", "Tensors have x along a and y in the plane of a and b, and a Born tensor is that of the atom at its site's listed position, with a row for each direction of the field.", "The structure's stability wasn't tested in HSE06.", "The remaining notes are on the crystal's structure and ground state.", "Without a U, the gap in r²SCAN+rVV10 of a compound with moments on an open d shell can be several times too narrow.", "r²SCAN+rVV10 can choose the wrong magnetic order, or give one to a crystal that really has none."], "caution": "Some of these results are doubtful; see the notes after them.", "values": {"electronic_permittivity": 3.53, "refractive_index": 1.88, "principal_refractive_indices": [1.819, 1.839, 1.977], "birefringence": 0.158, "reflectance_below_the_gap": 0.093, "electronic_polarisability_Å3_per_formula_unit": 14.3, "electronic_permittivity_tensor": [[3.38, 0, 0], [0, 3.31, 0], [0, 0, 3.91]], "born_charges_e": [{"site": "K", "mean": 1.15, "tensor": [[1.18, 0.18, 0], [0.06, 1.18, 0], [0, 0, 1.09]]}, {"site": "Mn", "mean": 1.46, "tensor": [[1.18, 0, 0], [0, 1.08, 0], [0, 0, 2.11]]}, {"site": "S", "mean": -1.88, "tensor": [[-1.78, -0.51, 0], [-0.48, -1.72, 0], [0, 0, -2.14]]}]}, "structure": {"cell": {"a": 6.86, "b": 12.575, "c": 6.055}, "sites": [["K", "8j", 0.1564, 0.3527, 0], ["Mn", "4a", 0, 0, 0.25], ["S", "8j", 0.195, 0.1035, 0]], "relaxed_in": "r²SCAN+rVV10", "starting_structure": "a measured one from the Crystallography Open Database"}, "ground_state": {"method": "r²SCAN+rVV10", "program": "dft", "energy_above_hull_meV_per_atom": 0, "magnetic_order": "antiferromagnetic"}, "notes_on_the_results": {"notes": ["Those differ slightly, which adds to the error of any difference between the runs, and can by itself fail a check.", "The field's k-mesh was a little too coarse. So HSE06's response is corrected by half of the change that PBEsol+U shows from that mesh to a converged one, since HSE06's electronic permittivity changed by about that share in our tests. Uncorrected, the mean electronic permittivity is 3.51."]}, "run_times": {"this_property": ["HSE06 single point (10 atoms, 16 k-points, spin-polarised): 24 s on 16 vCPUs (AMD EPYC).", "HSE06 DFPT permittivity and Born charges with their ground state (10 atoms, 16 k-points, spin-polarised): 14 min on 32 vCPUs (Intel Xeon).", "PBEsol+U single point, 2 runs (10 atoms, spin-polarised): 12 s (32 k-points) and 20 s (147 k-points) on 4 vCPUs (AMD EPYC).", "PBEsol+U single point with band energies (10 atoms, 147 k-points, bands at 63 k-points, spin-polarised): 10 s on 16 vCPUs (AMD EPYC).", "PBEsol+U single point with band energies, 2 runs (10 atoms, 147 k-points, spin-polarised): 23 s (bands at 10 k-points) and 24 s (bands at 11 k-points) on 4 vCPUs.", "PBEsol+U DFPT permittivity and Born charges with their ground state (10 atoms, 16 k-points, spin-polarised): 1.9 min on 4 vCPUs (Intel Xeon).", "PBEsol+U DFPT permittivity and Born charges with their ground state (10 atoms, 72 k-points, further k-points of its own for the field's response, spin-polarised): 25 s on 16 vCPUs (AMD EPYC).", "Together these used 7.7 vCPU-hours."]}}